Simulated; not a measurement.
{"formula": "CaNi2Ge2", "space_group": "I4/mmm", "property": "surface energy and work function", "of": {"face": "(1 0 1)", "termination": "half a plane of Ca, with Ni at 0.94 Å beneath it as cut"}, "method": {"name": "r²SCAN on a slab", "program": "dft", "known_error": "In our r²SCAN tests, work functions were 0.2 eV too low on average and up to 0.7 (37 faces of 16 crystals), and five elements' mean surface energies within 21% of measurement; compounds' are untested."}, "notes": ["The slab has no spin, so any moment that Ni would take up at the face is left out.", "The surface stress is rough: in our test on one face of a metal, it went from 0.8 to 1.9 N/m with the mesh and the thickness.", "The cut leaves half of one plane on each side, and a face that ends in a whole plane can have very different values.", "The cut breaks 18.3 Ca–Ge (3.15 Å), 18.3 Ca–Ni (3.22 Å), 9.2 Ni–Ge (2.34 Å) and 9.2 Ni–Ni (2.86 Å) bonds per nm², for the two new faces together.", "The slab is bare and stoichiometric. A learned potential (PET-OMat) chose its cut and starting positions, from which r²SCAN relaxed it. A reconstruction may have been missed, and no other thickness was tried."], "values": {"surface_energy_J_per_m2": 1.3, "work_function_eV": 3.26, "tensile_surface_stress_averaged_over_directions_N_per_m": 0.5, "outer_atoms_move_out_from_slab_middle_A": {"Ca": -0.25}}, "structure": {"cell": {"a": 4.044, "c": 9.999}, "sites": [["Ca", "2a", 0, 0, 0], ["Ni", "4d", 0, 0.5, 0.25], ["Ge", "4e", 0, 0, 0.3683]], "relaxed_in": "r²SCAN", "starting_structure": "a calculated one from the Materials Project", "slab": {"atoms": 40, "thickness_A": 15.0, "surface_cell": {"a": 4.04, "b": 10.79, "gamma": 90.0}}}, "ground_state": {"method": "r²SCAN", "program": "dft", "energy_above_hull_meV_per_atom": 0, "magnetic_order": "none"}, "notes_on_the_results": {"notes": ["Another cut of this face gives 1.33 J/m², as the mean of its two sides."]}, "run_times": {"this_property": ["The learned potential PET-OMat, first guess at the structure, which DFT may not use (5 atoms): 12 s on 4 vCPUs (Intel Xeon).", "The learned potential PET-OMat, screening and relaxations of candidate slabs, 3 runs (at most 112 atoms): from 55 s (1 face) to 2.8 min (12 faces) on 16 vCPUs (AMD EPYC), summing to 5.0 min.", "r²SCAN relaxation in a fixed cell, 2 runs (cell with vacuum): 30 s (15 atoms, 81 k-points, 4 steps) and 4.4 min (30 atoms, 45 k-points, 5 steps) on 4 vCPUs (Intel Xeon).", "r²SCAN relaxation in a fixed cell (30 atoms, 45 k-points, cell with vacuum, 4 steps): 4 s on one H100 GPU.", "r²SCAN relaxation in a fixed cell, 2 runs (cell with vacuum): 61 s (20 atoms, 81 k-points, 4 steps) and 88 s (40 atoms, 36 k-points, 5 steps) on 16 vCPUs.", "r²SCAN single point, 4 runs: from 45 s (10 atoms, 1,512 k-points) to 93 s (40 atoms, 84 k-points, cell with vacuum) on 16 vCPUs (AMD EPYC), summing to 4.4 min.", "r²SCAN single point, 6 runs: from 20 s (5 atoms, 2,548 k-points) to 93 s (30 atoms, 98 k-points, cell with vacuum) on 4 vCPUs, summing to 5.8 min.", "Together these used 3.9 vCPU-hours and 4 s of an H100.", "These runs were for 5 cuts of its faces together."]}}